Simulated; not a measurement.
{"formula": "EuZn2Si2", "space_group": "I4/mmm", "property": "plasma frequency and Fermi velocity", "method": {"name": "r²SCAN", "program": "The DFT code and BoltzTraP2 26.3.1", "known_error": "In our tests on 28 metals, its plasma frequencies missed the measured ones by 13% in the median and were mostly too high, most of all in the magnets Fe and FeSn, at 1.7 and 2.6 times the measured."}, "notes": ["BoltzTraP2 interpolated the bands from 3864 irreducible k-points. The sums over the Fermi surface are at 300 K, without spin–orbit coupling. The plasma frequency is Drude's, unscreened. All electrons are taken to have one mean free path λ, which isn't calculated. Correlations that make electrons heavier are left out.", "These are the figures of the magnetic order that is given, and can change much with that order.", "The remaining notes are on the crystal's structure and ground state.", "r²SCAN puts Eu's filled 4f levels too high, which narrows the gap of a compound of divalent Eu or closes it, and its volume can be 5% too small.", "r²SCAN can choose the wrong magnetic order in a metal."], "caution": "The crystal's structure or ground state is in some doubt; see the notes after the results.", "structure": {"cell": {"a": 4.236, "c": 10.128}, "sites": [["Eu", "2a", 0, 0, 0], ["Zn", "4d", 0, 0.5, 0.25], ["Si", "4e", 0, 0, 0.3835]], "relaxed_in": "r²SCAN", "starting_structure": "a calculated one from the Materials Project"}, "values": {"plasma_frequency_eV": 3.52, "rms_fermi_velocity_1e5_m_per_s": 6.31, "resistivity_times_mean_free_path_1e-16_ohm_m2": 27.9, "lowest_plasma_frequency_eV": 3.04, "highest_plasma_frequency_eV": 3.74, "resistivity_times_mean_free_path_along_best_axis_1e-16_ohm_m2": 25.8, "resistivity_times_mean_free_path_along_worst_axis_1e-16_ohm_m2": 33.3, "spin_polarisation_of_current_percent": -15}, "ground_state": {"method": "r²SCAN", "program": "dft", "energy_above_hull_meV_per_atom": 0, "magnetic_order": "ferromagnetic"}, "notes_on_the_results": {"notes": ["The plasma frequency is 3.74 eV in the ab plane and 3.04 along c, with a root mean square of 3.52.", "The resistivity times λ is 25.8 × 10⁻¹⁶ Ω m² in the ab plane and 33.3 along c, with a harmonic mean of 27.9.", "The mean plasma frequency is 2.29 eV for the majority spin and 2.67 eV for the minority spin, which add in squares. In these sums the two spins have 0.15 and 0.07 states per eV and atom, with root-mean-square velocities of 4.92 and 8.68 × 10⁵ m/s. With one relaxation time, the current's spin polarisation is 15%, in favour of the minority spin.", "The remaining notes are on the crystal's structure and ground state.", "Learned potentials relaxed some other structures of this formula and put them higher, and DFT didn't calculate them, so one may still be lower."]}, "run_times": {"this_property": ["r²SCAN single point with band energies (5 atoms, 1,152 k-points, bands at 89 k-points, spin-polarised): 18 s on 4 vCPUs (AMD EPYC).", "r²SCAN single point with band energies, 12 runs (5 atoms, 1,152 k-points, spin-polarised): from 9 s (bands at 320 k-points) to 20 s (bands at 966 k-points) on 16 vCPUs (AMD EPYC), summing to 2.9 min.", "BoltzTraP2, band interpolation and Boltzmann transport, 4 runs (5 atoms, 9 bands): from 20 s (89 irreducible k-points) to 33 s (1,391 irreducible k-points) on 4 vCPUs (Intel Xeon), summing to 1.7 min.", "BoltzTraP2, band interpolation and Boltzmann transport (5 atoms, 9 bands, 3,864 irreducible k-points): 3.6 min on 32 vCPUs (AMD EPYC).", "Together these used 2.9 vCPU-hours."]}}